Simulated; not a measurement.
{"formula": "Zr3Mn", "space_group": "Cmcm", "property": "orbital make-up of the electronic states", "method": {"name": "r²SCAN, with Löwdin's projections of the states", "program": "our DFT code", "known_error": "In our tests on 61 crystals, our DFT code and VASP agreed within 0.05 eV on a centre and 1 point on a share nine times in ten, but another choice of orbitals often changes a share by 10 to 60% of itself, and typically moves a centre by 0.1 eV, or by 0.3 for an early metal's d and 0.7 for a metal's p."}, "notes": ["Our DFT code projects the states on free atoms' orbitals, made orthogonal by Löwdin's method, and our own script averages over energy, so counts and shares are approximate.", "A shell's centre is the mean energy of the middle 80% of its filled states, over all its element's atoms, and its marks are the means around their 10% and 90% points. Its count includes its share of the bonds, so a formally empty shell has one too.", "Energies are from the Fermi level, and states are counted down to −12 eV, or −17 for Zr 4d. A shell may have gaps between its marks, so its centre is a mean and needn't be a level. Weight in a distant band can pull a mark far out, and the centre too.", "Densities of states are of both spins, and are converged to about 5%, except beside narrow peaks and in dips. Those at the Fermi level are averaged over about 0.1 eV, so beside a steep edge they take in its tail.", "The rest of the states lies in shells that aren't named, such as most elements' outer s, or in no orbital, as between the atoms. Most metals' empty p shells aren't projected on, so their neighbours' counts and shares take in part of that weight.", "The remaining notes are on the crystal's structure and ground state.", "r²SCAN can give a metal moments that are too large, or that the real one lacks, and can choose the wrong order."], "caution": "The crystal's structure or ground state is in some doubt; see the notes after the results.", "values": {"filled_shells": {"Zr 4d": {"electrons_per_atom": 3.1, "centre_eV": -1.51, "lower_mark_eV": -3.2, "upper_mark_eV": -0.3}, "Mn 3d": {"electrons_per_atom": 5.6, "centre_eV": -2.88, "lower_mark_eV": -3.6, "upper_mark_eV": -1.1}}, "states_at_the_fermi_level_per_eV_per_atom": 1.08, "mean_states_per_eV_per_atom_in_ranges_from_the_fermi_level": {"−1.5 to 0 eV": 1.09, "−0.3 to 0 eV": 0.99, "0 to 0.3 eV": 1.18, "0 to 1.5 eV": 1.29}, "shares_at_the_fermi_level_percent": {"Zr 4d": 74, "Mn 3d": 13, "the rest": 14}, "states_at_the_fermi_level_per_eV_per_atom_of_its_element": {"Zr 4d": 1.06, "Mn 3d": 0.54}}, "structure": {"cell": {"a": 3.206, "b": 11.287, "c": 9.419}, "sites": [["Zr", "4c", 0, 0.0518, 0.25], ["Zr", "8f", 0, 0.369, 0.0402], ["Mn", "4c", 0, 0.7627, 0.25]], "relaxed_in": "r²SCAN", "starting_structure": "a calculated one from the Alexandria database"}, "ground_state": {"method": "r²SCAN", "program": "our DFT code", "energy_above_hull_meV_per_atom": 78, "magnetic_order": "antiferromagnetic"}, "notes_on_the_results": {"notes": ["Within 1.5 eV of the Fermi level the density of states, per eV and atom and averaged over about 0.1 eV, is highest (1.69) at +1.30 eV. Within 1.5 eV of the Fermi level it is lowest (0.81) at −1.20 eV.", "The remaining notes are on the crystal's structure and ground state.", "Learned potentials relaxed some other structures of this formula and put them higher, and DFT didn't calculate them, so one may still be lower.", "Against the structure on which the magnetic orders were first compared, the lowest one's relaxation strains the crystal by up to 1.1% and shifts atoms by up to 0.04 Å."]}, "run_times": {"this_property": ["Our DFT code, r²SCAN single point with density of states (16 atoms, 176 k-points, 840-point k-mesh for the density of states, spin-polarised): 83 s on 16 vCPUs (AMD EPYC)."]}}